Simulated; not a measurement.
{"formula": "Mn2RhSi", "space_group": "F-43m", "property": "plasma frequency and Fermi velocity", "method": {"name": "r²SCAN", "program": "The DFT code and BoltzTraP2 26.3.1", "known_error": "In our tests on 28 metals, its plasma frequencies missed the measured ones by 13% in the median and were mostly too high, most of all in the magnets Fe and FeSn, at 1.7 and 2.6 times the measured."}, "notes": ["BoltzTraP2 interpolated the bands from 213 irreducible k-points. The sums over the Fermi surface are at 300 K, without spin–orbit coupling, averaged over magnetic domains. The plasma frequency is Drude's, unscreened. All electrons are taken to have one mean free path λ, which isn't calculated. Correlations that make electrons heavier are left out.", "These are the figures of the magnetic order that is given, and can change much with that order.", "The remaining notes are on the crystal's structure and ground state.", "r²SCAN can give a metal moments that are too large, or that the real one lacks, and can choose the wrong order.", "r²SCAN's large moments on Mn made several metals' volumes over 5% too large in our tests."], "caution": "The crystal's structure or ground state is in some doubt; see the notes after the results.", "values": {"plasma_frequency_eV": 3.15, "rms_fermi_velocity_1e5_m_per_s": 2.55, "resistivity_times_mean_free_path_1e-16_ohm_m2": 13.6}, "structure": {"cell": {"a": 5.948}, "sites": [["Mn", "4a", 0, 0, 0], ["Mn", "4c", 0.25, 0.25, 0.25], ["Rh", "4b", 0.5, 0.5, 0.5], ["Si", "4d", 0.75, 0.75, 0.75]], "relaxed_in": "r²SCAN", "starting_structure": "a calculated one from the Open Quantum Materials Database"}, "ground_state": {"method": "r²SCAN", "program": "dft", "energy_above_hull_meV_per_atom": 111, "magnetic_order": "antiferromagnetic", "kind_of_order_is_decided_in_this_method": false}, "notes_on_the_results": {"notes": ["On their own k-mesh, these sums have 0.77 states per eV and atom at the Fermi level.", "The remaining notes are on the crystal's structure and ground state.", "The magnetic order is undecided, since the lowest states are too close to rank with confidence.", "In its magnetic order, a distortion shifts atoms by up to 0.04 Å, which is averaged out in the structure that is given."]}, "run_times": {"this_property": ["r²SCAN single point with band energies, 3 runs (8 atoms, 2,048 k-points, spin-polarised): from 19 s (bands at 98 k-points) to 31 s (bands at 320 k-points) on 16 vCPUs (AMD EPYC), summing to 77 s.", "BoltzTraP2, band interpolation and Boltzmann transport, 2 runs (8 atoms, 12 bands): 5 s (98 irreducible k-points) and 5 s (213 irreducible k-points) on 4 vCPUs (Intel Xeon).", "Together these used 21 vCPU-minutes."]}}